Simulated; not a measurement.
{"property": "binding energies and charge levels of a defect pair", "host": "germanium", "formula": "Ge", "space_group": "Fd-3m", "defect": "C on a site of Ge next to an interstitial Li", "symbol": "C_Ge–Li_i", "method": "The defects' values and the gaps are calculated by DFT, and not measured. The main ones are the hybrid HSE06's, with r²SCAN's beside them where those were obtained. The program is the DFT code, a plane-wave PAW code, at 420 eV, with one mean-value k-point in each supercell. In every functional the cell is held at r²SCAN's lattice, and the host's sites and the distances between them are r²SCAN's. At each charge r²SCAN relaxed many starts in the small cell (sites, bonds made or broken, spins and random moves), and the best of those in the main cell. HSE06 then relaxed the best few at the charges that might be stable, with further starts where a carrier might settle on one atom. In the main cell the lowest states' energies add r²SCAN's change from that k-point to a 2×2×2 mesh. Charged cells have Kumagai and Oba's correction (Phys. Rev. B 89, 195205), by our own code, with the static permittivity. Band edges are the perfect crystal's in the same functional, a hybrid's from a coarse mesh plus r²SCAN's change to a fine one, and they aren't shifted to the measured gap. As a check of the size, r²SCAN's lowest structures were relaxed again in the large cell. There is no spin–orbit coupling, dispersion term or vibrational energy. Each run's spin is collinear and fixed. Open shells with no net spin were tried only on dangling bonds in a covalent crystal, or where some moments had turned over by themselves. Holes on separate anions were mostly tried only with parallel spins, so their net spin is undecided.", "known_error": "Against 60 measured levels of pairs, most of them in Si and none a deep one in an oxide, this method's HSE06 missed by 0.09 eV on average and by at most 0.42, so close levels or spins may be in the wrong order, and 14 of the 60 came out metastable or at or beyond a band's edge. Against 18 measured binding energies HSE06 missed by 0.21 eV on average and by at most 0.74, nearly always binding too strongly. Other functionals' values weren't checked against measurements. Levels in wide-gap oxides and nitrides are probably less sure, since they move with the share of exact exchange. The large cell moved about 95% of r²SCAN's levels and bindings by 0.09 eV or less, though it tends to move a layered host's further. Searching 61 defects again, with three times the random moves, found a lower state in HSE06 for 5 of them, by 0.2 to 0.5 eV, and at 7 of 183 stable charges.", "definitions": "The two parts are nearest neighbours of their kinds of site, and an interstitial lies beside its partner or on an atom beside it. A binding energy is the separate parts' energy less the pair's, so it's positive where they attract. At a fixed charge the parts share it in the cheapest way that their counted states allow, which may leave a hole (h⁺) or an electron (e⁻) to the crystal. At a given Fermi level each has its own stable charge, and electrons come and go at that level. A neutral defect is the lowest of its neutral state and its charged ones with their carriers given to the crystal, at the band's edge or self-trapped. Each charge has the lowest sites, shape and spin that were found for it, so a level may join states on unlike sites. Levels are thermodynamic. Stable charges, structures and unlabelled values are HSE06's. A level at or just beyond an edge is of a localised state, and may lie inside the real gap, above all where HSE06's is too narrow. Another functional's values are for the same charges, from its own valence band, and may lie outside its own gap. They're left out where no such state was obtained in it, or its lowest isn't counted. A state isn't counted if a carrier has over 30% of its weight spread on the far half of the atoms, so shallow, hydrogen-like levels are missing, and such a donor or acceptor shows as charged across the gap. Nor is one in which the host breaks down at an extreme charge, by joining its anions with more holes than the parts bring or by further atoms leaving their sites, though most that have a milder charge's shape do count, as do most pairs with v_O at +2. Such states weren't searched in full. A state's energy is its cell's less the perfect cell's, with its electrons exchanged at the valence band's top and no reservoir for its atoms. Its nearest atoms are in Å from its middle. An atom's moment is the spin in its share of the cell, which can be a neighbour's dangling bond's. A small v is a vacancy.", "notes_with_values_in_HSE06_unless_they_name_another_method": ["Some of these results are doubtful; see the notes after them."], "band_gap_eV": {"HSE06": 0.75, "r2SCAN": 0.35}, "binding_energies": {"at_fixed_charge": [{"reaction": "C_Ge(0) + Li_i(+1) → C_Ge–Li_i(+1)", "binding_eV": {"HSE06": -0.12, "r2SCAN": -0.1, "r2SCAN_in_the_large_cell": -0.11}}], "by_fermi_level_in_HSE06": [{"fermi_level": "the valence band's top", "reaction": "C_Ge(0) + Li_i(+1) → C_Ge–Li_i(+1)", "binding_eV": {"HSE06": -0.12}}, {"fermi_level": "mid-gap", "reaction": "C_Ge(0) + Li_i(+1) → C_Ge–Li_i(+1)", "binding_eV": {"HSE06": -0.12}}, {"fermi_level": "the conduction band's bottom", "reaction": "C_Ge(0) + Li_i(+1) → C_Ge–Li_i(+1)", "binding_eV": {"HSE06": -0.12}}], "between_neutral_defects_in_HSE06": {"binding_eV": {"HSE06": -0.12}, "with_their_carriers_in_the_crystal": ["C_Ge–Li_i(+1)", "Li_i(+1)"]}}, "stable_charges_in_HSE06": [1], "charge_transition_levels": [], "levels_at_or_just_beyond_an_edge_in_HSE06": [{"transition": "(+1/-1)", "above_valence_band_eV": {"HSE06": 0.84, "r2SCAN": 0.67, "r2SCAN_in_the_large_cell": 0.67}, "below_conduction_band_in_HSE06_eV": -0.1}], "parts_alone": {"C_Ge": {"stable_charges_in_HSE06": [0], "charge_transition_levels": []}, "Li_i": {"stable_charges_in_HSE06": [1], "charge_transition_levels": []}}, "states": [{"method": "HSE06, with r²SCAN's change to the finer mesh in its energy", "charge": 1, "stable_for_fermi_levels_eV": [0.0, 0.75], "net_spin_μB": 0, "structure": "One C lies on a 4-fold site of Ge, with 4 Ge at 2.12 to 2.16 Å and 1 Li at 2.25 Å. One Li lies between the sites, with 1 C at 2.25 Å and 9 Ge at 2.52 to 2.94 Å. Those two atoms are 2.25 Å apart.", "energy_eV": {"HSE06": 3842.462}, "of_which_Kumagai_Oba_correction_eV": 0.048, "nearest_atoms": ["C 0.65 -0.65 -0.65", "Li -0.65 0.65 0.65", "Ge 1.87 -1.87 -1.87", "Ge 1.97 0.55 0.55", "Ge -0.55 0.55 -1.97", "Ge -0.55 -1.97 0.55", "Ge 0.72 2.14 2.14", "Ge -2.14 2.14 -0.72", "Ge -2.15 -0.73 2.15", "Ge -0.75 3.58 0.75", "Ge -0.75 0.74 3.59", "Ge -3.59 0.74 0.75"], "next_state_found": {"method": "HSE06, with r²SCAN's change to the finer mesh in its energy", "higher_by_eV": {"HSE06": 0.06}, "net_spin_μB": 0, "structure": "One C lies on a 4-fold site of Ge, with 4 Ge at 2.10 to 2.12 Å. One Li lies between the sites, with 9 Ge at 2.47 to 2.81 Å and 1 C at 3.01 Å. Those two atoms are 3.01 Å apart."}}, {"method": "HSE06, with r²SCAN's change to the finer mesh in its energy", "charge": -1, "stable_for_fermi_levels_eV": null, "net_spin_μB": 0, "structure": "One Ge lies between the sites, with 1 Li at 2.44 Å and 6 Ge at 2.47 to 2.99 Å. One Li lies 0.90 Å from a 4-fold site of Ge, with 1 C at 1.99 Å and 7 Ge at 2.44 to 3.10 Å. One C lies 0.43 Å from a 4-fold site of Ge, with 3 Ge at 1.98 to 1.99 Å and 1 Li at 1.99 Å.", "energy_eV": {"HSE06": 3844.152}, "of_which_Kumagai_Oba_correction_eV": 0.084}], "search": {"charges_tried": [-3, -2, -1, 0, 1, 2, 3], "r2SCAN_relaxations_in_the_small_cell": 370, "r2SCAN_relaxations_in_the_main_cell": 24, "HSE06_relaxations": 6}, "host_crystal": {"lattice": "relaxed in r²SCAN", "primitive_cell_Å": ["0.0000 2.8377 -2.8377", "-2.8373 -2.8377 0.0000", "0.0000 2.8377 2.8377"], "atoms_Å": ["Ge -2.1280 0.7094 -2.1283", "Ge -0.7093 2.1283 2.1283"], "static_permittivity_in_r2SCAN_xx_yy_zz": [17.6, 17.6, 17.6], "supercells": {"small": {"atoms": 64, "nearest_image_Å": 11.3}, "main": {"atoms": 216, "nearest_image_Å": 17.0, "matrix": [[3, 6, 3], [3, 0, 3], [3, 0, -3]], "k_point": [0.23, -0.23, -0.25]}, "large": {"atoms": 440, "nearest_image_Å": 23.7}}}, "notes_on_the_results": {"notes_with_values_in_HSE06_unless_they_name_another_method": ["C_Ge–Li_i(-1) has more of the host's atoms off their sites than at +1, so its further carriers may be held by the rearranged host as much as by the defect."]}, "run_times": ["search of many r²SCAN relaxations, four at a time, in the small cell, 10 runs (64 to 65 atoms): 822 to 3,379 s each on 16 vCPUs (AMD EPYC).", "r²SCAN relaxation, in the main cell: 79 s on 32 vCPUs (AMD EPYC).", "r²SCAN relaxation, in the main cell, 24 runs: 6 to 23 s each on one H100.", "HSE06 band edges, in the primitive cell (2 atoms): 10 s on 32 vCPUs (AMD EPYC).", "r²SCAN band edges, in the primitive cell, 2 runs (2 atoms): 6 to 20 s each on 32 vCPUs (AMD EPYC).", "HSE06 relaxation, in the main cell, 7 runs: 16 to 21 s each on one H100.", "r²SCAN single point, in the main cell on 2×2×2 k-points: 239 s on 32 vCPUs (AMD EPYC).", "r²SCAN single point, in the main cell on 2×2×2 k-points, 6 runs: 11 to 20 s each on one H100.", "r²SCAN single point, in the main cell, 3 runs: 5 s each on one H100.", "r²SCAN single point, in the main cell on 2×2×2 k-points: 462 s on 16 vCPUs (AMD EPYC).", "r²SCAN relaxation, in the large cell, 3 runs: 14 to 22 s each on one H100."]}